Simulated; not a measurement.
{"material": "Ag(001) on V-ended V₃Si(111) (A15 structure)", "family": "metal films on silicides and a germanide", "design": {"metal": "Ag(001)", "substrate": "V3Si(111):V"}, "interface": "Ag(001) on V-ended V₃Si(111) (A15 structure)", "metal_structure": "fcc", "model": "A clean film on a clean face, at 0 K. It is strained to a common cell with at least six of its atoms to a layer, and never to a smaller one or a multiple of that, even where the two lattices match, so it usually meets the face at many different sites. The work of adhesion is the work to part them, or twice the metal's surface energy if that is less. The contact angle follows from it by the Young–Dupré equation.", "method": "r²SCAN+rVV10 with PAW at 450 eV, in the DFT code. The learned potential PET-MAD searched for the face's reconstruction and the film's placing, and DFT relaxed the lowest that it found, with the ceramic's lower half held and the film's outer layers rigid. There is no dipole correction. Each material's crystal and surface energy, and an insulator's band edges, were calculated once beforehand, and aren't among this design's timed runs.", "check_against_measurements": {"summary": "No measurement of wetting was found for these crystals, so the values are unchecked. On insulating oxides and halides, the same method's changes were 0.73 J/m² off, against 0.84 for predicting none.", "properties": {}}, "warnings": ["This face's ending names its highest atoms, or an ionic crystal's highest cation, which needn't make up its whole outer plane."], "caution": "Some of these results are doubtful; see the notes after them.", "work_of_adhesion_J_per_m2": 2.59, "work_to_part_J_per_m2": 2.65, "work_to_part_before_sides_relax_J_per_m2": 3.13, "work_to_part_by_PET_MAD_J_per_m2": 2.24, "given_back_as_sides_relax_J_per_m2": {"film": 0.42, "ceramic": 0.06}, "contact_angle_degrees": 0, "metal_surface_energy_J_per_m2": 1.29, "ceramic_surface_energy_mean_of_both_faces_J_per_m2": 2.97, "first_layer_above_highest_ceramic_atom_angstrom": 1.82, "first_layer_to_nearest_ceramic_atom": {"Ag–V": {"least_angstrom": 2.55, "mean_angstrom": 2.72, "film_atoms": 14, "film_atoms_near_the_least": 14, "near_means_within_angstrom": 0.35}, "Ag–Si": {"least_angstrom": 2.6, "mean_angstrom": 3.56, "film_atoms": 14, "film_atoms_near_the_least": 3, "near_means_within_angstrom": 0.35}}, "in_the_top_angstrom_of_a_cell_of_the_bare_face": "3 V and 1 Si", "area_angstrom2": 113.2, "film_principal_strains": [0.029, -0.0534], "angle_as_laid_between_film_shortest_in_plane_bond_and_face_shortest_repeat_degrees": 0.0, "k_mesh": [4, 2, 1], "crystals": ["V₃Si is indexed in Pm-3n, with a = 4.668 Å, as DFT relaxed it. It started from the Crystallography Open Database's entry 2300555, which PET-MAD relaxed first."], "structure_relaxed_by_PET_MAD": {"cell_angstrom": [[6.602, 0.0, 0.0], [3.301, 17.153, 0.0], [0.0, 0.0, 29.239]], "elements": ["V", "V", "V", "V", "V", "V", "V", "V", "V", "Si", "Si", "Si", "V", "V", "V", "V", "V", "V", "V", "V", "V", "Si", "Si", "Si", "V", "V", "V", "V", "V", "V", "V", "V", "V", "Si", "Si", "Si", "V", "V", "V", "V", "V", "V", "V", "V", "V", "Si", "Si", "Si", "V", "V", "V", "V", "V", "V", "V", "V", "V", "Si", "Si", "Si", "V", "V", "V", "V", "V", "V", "V", "V", "V", "Si", "Si", "Si", "V", "V", "V", "V", "V", "V", "V", "V", "V", "Si", "Si", "Si", "V", "V", "V", "V", "V", "V", "V", "V", "V", "Si", "Si", "Si", "Ag", "Ag", "Ag", "Ag", "Ag", "Ag", "Ag", "Ag", "Ag", "Ag", "Ag", "Ag", "Ag", "Ag", "Ag", "Ag", "Ag", "Ag", "Ag", "Ag", "Ag", "Ag", "Ag", "Ag", "Ag", "Ag", "Ag", "Ag", "Ag", "Ag", "Ag", "Ag", "Ag", "Ag", "Ag", "Ag", "Ag", "Ag", "Ag", "Ag", "Ag", "Ag", "Ag", "Ag", "Ag", "Ag", "Ag", "Ag", "Ag", "Ag", "Ag", "Ag", "Ag", "Ag", "Ag", "Ag"], "positions_angstrom": [[7.244, 13.725, 15.233], [0.442, 2.393, 15.345], [3.912, 8.094, 15.306], [5.119, 15.454, 15.37], [5.031, 4.102, 15.33], [8.398, 9.67, 15.328], [7.624, 16.462, 15.327], [7.496, 5.134, 15.29], [4.21, 10.789, 15.376], [3.337, 17.151, 14.599], [3.267, 5.745, 14.643], [6.603, 11.376, 14.666], [9.017, 14.756, 14.066], [2.388, 3.306, 14.215], [5.718, 9.005, 14.114], [4.965, 13.426, 14.146], [4.945, 2.006, 14.108], [1.644, 7.717, 14.084], [2.546, 11.881, 14.149], [2.583, 0.463, 14.223], [5.831, 6.199, 14.122], [6.606, 15.262, 13.343], [6.585, 3.833, 13.341], [3.315, 9.543, 13.34], [4.142, 15.691, 12.742], [4.086, 4.267, 12.761], [7.42, 9.967, 12.741], [4.934, 0.032, 12.748], [1.616, 5.745, 12.744], [4.936, 11.46, 12.757], [7.463, 12.854, 12.748], [0.87, 1.456, 12.775], [4.156, 7.157, 12.739], [3.308, 13.337, 12.078], [3.293, 1.915, 12.098], [6.596, 7.626, 12.057], [5.789, 16.706, 11.383], [5.765, 5.259, 11.371], [2.482, 10.978, 11.376], [8.278, 15.239, 11.374], [1.656, 3.798, 11.386], [4.966, 9.523, 11.375], [5.764, 13.811, 11.38], [5.756, 2.379, 11.388], [2.459, 8.096, 11.372], [0.006, 0.008, 10.722], [3.294, 5.716, 10.715], [6.6, 11.434, 10.715], [4.126, 11.912, 10.025], [4.126, 0.476, 10.025], [7.427, 6.194, 10.025], [8.253, 13.341, 10.025], [1.65, 1.906, 10.025], [4.952, 7.624, 10.025], [4.126, 14.771, 10.025], [4.126, 3.335, 10.025], [7.427, 9.053, 10.025], [6.602, 15.247, 9.377], [6.602, 3.812, 9.377], [3.301, 9.53, 9.377], [5.755, 12.909, 8.697], [5.755, 1.474, 8.697], [2.454, 7.191, 8.697], [5.001, 17.15, 8.696], [5.001, 5.715, 8.696], [8.302, 11.433, 8.696], [9.051, 15.682, 8.696], [2.449, 4.247, 8.696], [5.75, 9.965, 8.696], [3.301, 13.341, 8.047], [3.301, 1.906, 8.047], [6.602, 7.624, 8.047], [7.509, 13.819, 7.311], [0.906, 2.384, 7.311], [4.208, 8.101, 7.311], [4.912, 15.176, 7.311], [4.912, 3.741, 7.311], [8.213, 9.459, 7.311], [7.386, 16.746, 7.31], [7.386, 5.311, 7.31], [4.085, 11.029, 7.31], [6.602, 0.0, 6.842], [3.301, 5.718, 6.842], [6.602, 11.436, 6.842], [9.188, 14.87, 6.089], [2.586, 3.434, 6.089], [5.887, 9.152, 6.089], [4.981, 13.197, 6.089], [4.981, 1.762, 6.089], [1.68, 7.479, 6.089], [2.335, 11.959, 6.088], [2.335, 0.524, 6.088], [5.636, 6.241, 6.088], [6.601, 15.247, 5.5], [6.601, 3.812, 5.5], [3.3, 9.529, 5.5], [11.653, 19.196, 17.559], [9.732, 16.642, 17.16], [12.697, 16.722, 17.572], [12.863, 21.846, 17.162], [9.867, 21.322, 17.609], [14.458, 19.014, 16.935], [13.419, 26.458, 17.646], [11.451, 24.48, 16.98], [15.195, 23.769, 17.152], [15.502, 29.591, 17.184], [11.705, 28.737, 17.285], [16.128, 26.655, 16.978], [13.216, 30.842, 16.44], [17.458, 31.587, 17.679], [13.347, 18.544, 19.64], [10.82, 17.176, 19.634], [8.185, 16.158, 19.618], [14.515, 21.982, 19.516], [11.858, 20.992, 19.658], [9.337, 19.485, 19.533], [15.497, 25.78, 19.551], [13.046, 24.354, 19.447], [10.404, 23.425, 19.489], [16.858, 29.419, 19.623], [14.208, 28.345, 19.498], [11.485, 26.886, 19.52], [15.357, 31.829, 19.5], [12.801, 30.728, 19.479], [11.286, 19.054, 21.701], [8.692, 17.829, 21.701], [12.701, 16.604, 21.701], [12.465, 22.73, 21.701], [9.871, 21.505, 21.701], [13.88, 20.28, 21.701], [13.644, 26.406, 21.701], [11.05, 25.18, 21.701], [15.058, 23.955, 21.701], [14.823, 30.081, 21.701], [12.229, 28.856, 21.701], [16.237, 27.631, 21.701], [13.408, 32.532, 21.701], [17.416, 31.306, 21.701], [13.29, 18.442, 23.739], [10.696, 17.217, 23.739], [8.103, 15.991, 23.739], [14.469, 22.117, 23.739], [11.875, 20.892, 23.739], [9.282, 19.667, 23.739], [15.648, 25.793, 23.739], [13.054, 24.568, 23.739], [10.461, 23.343, 23.739], [16.827, 29.469, 23.739], [14.233, 28.243, 23.739], [11.64, 27.018, 23.739], [15.412, 31.919, 23.739], [12.818, 30.694, 23.739]]}, "structure_relaxed_by_DFT": {"cell_angstrom": [[6.602, 0.0, 0.0], [3.301, 17.153, 0.0], [0.0, 0.0, 29.239]], "elements": ["V", "V", "V", "V", "V", "V", "V", "V", "V", "Si", "Si", "Si", "V", "V", "V", "V", "V", "V", "V", "V", "V", "Si", "Si", "Si", "V", "V", "V", "V", "V", "V", "V", "V", "V", "Si", "Si", "Si", "V", "V", "V", "V", "V", "V", "V", "V", "V", "Si", "Si", "Si", "V", "V", "V", "V", "V", "V", "V", "V", "V", "Si", "Si", "Si", "V", "V", "V", "V", "V", "V", "V", "V", "V", "Si", "Si", "Si", "V", "V", "V", "V", "V", "V", "V", "V", "V", "Si", "Si", "Si", "V", "V", "V", "V", "V", "V", "V", "V", "V", "Si", "Si", "Si", "Ag", "Ag", "Ag", "Ag", "Ag", "Ag", "Ag", "Ag", "Ag", "Ag", "Ag", "Ag", "Ag", "Ag", "Ag", "Ag", "Ag", "Ag", "Ag", "Ag", "Ag", "Ag", "Ag", "Ag", "Ag", "Ag", "Ag", "Ag", "Ag", "Ag", "Ag", "Ag", "Ag", "Ag", "Ag", "Ag", "Ag", "Ag", "Ag", "Ag", "Ag", "Ag", "Ag", "Ag", "Ag", "Ag", "Ag", "Ag", "Ag", "Ag", "Ag", "Ag", "Ag", "Ag", "Ag", "Ag"], "positions_angstrom": [[7.202, 13.75, 15.233], [0.403, 2.403, 15.35], [3.872, 8.094, 15.321], [5.12, 15.454, 15.353], [5.054, 4.114, 15.334], [8.399, 9.675, 15.331], [7.584, 16.415, 15.328], [7.49, 5.124, 15.294], [4.182, 10.783, 15.377], [3.314, 17.149, 14.569], [3.266, 5.732, 14.582], [6.586, 11.378, 14.609], [9.007, 14.756, 14.034], [2.374, 3.312, 14.185], [5.693, 9.013, 14.09], [4.961, 13.409, 14.126], [4.94, 1.993, 14.092], [1.649, 7.702, 14.062], [2.523, 11.873, 14.121], [2.561, 0.436, 14.176], [5.809, 6.174, 14.082], [6.595, 15.256, 13.313], [6.584, 3.825, 13.327], [3.303, 9.54, 13.33], [4.143, 15.688, 12.713], [4.098, 4.261, 12.74], [7.429, 9.959, 12.723], [4.913, 0.015, 12.722], [1.6, 5.723, 12.719], [4.922, 11.438, 12.735], [7.453, 12.867, 12.727], [0.855, 1.468, 12.744], [4.136, 7.178, 12.716], [3.305, 13.334, 12.05], [3.29, 1.913, 12.071], [6.59, 7.622, 12.04], [5.77, 16.712, 11.39], [5.754, 5.263, 11.379], [2.469, 10.984, 11.386], [8.286, 15.249, 11.382], [1.663, 3.802, 11.395], [4.97, 9.527, 11.389], [5.762, 13.794, 11.382], [5.751, 2.366, 11.394], [2.452, 8.078, 11.382], [0.003, 0.009, 10.711], [3.295, 5.714, 10.705], [6.6, 11.431, 10.708], [4.126, 11.912, 10.025], [4.126, 0.476, 10.025], [7.427, 6.194, 10.025], [8.253, 13.341, 10.025], [1.65, 1.906, 10.025], [4.952, 7.624, 10.025], [4.126, 14.771, 10.025], [4.126, 3.335, 10.025], [7.427, 9.053, 10.025], [6.602, 15.247, 9.377], [6.602, 3.812, 9.377], [3.301, 9.53, 9.377], [5.755, 12.909, 8.697], [5.755, 1.474, 8.697], [2.454, 7.191, 8.697], [5.001, 17.15, 8.696], [5.001, 5.715, 8.696], [8.302, 11.433, 8.696], [9.051, 15.682, 8.696], [2.449, 4.247, 8.696], [5.75, 9.965, 8.696], [3.301, 13.341, 8.047], [3.301, 1.906, 8.047], [6.602, 7.624, 8.047], [7.509, 13.819, 7.311], [0.906, 2.384, 7.311], [4.208, 8.101, 7.311], [4.912, 15.176, 7.311], [4.912, 3.741, 7.311], [8.213, 9.459, 7.311], [7.386, 16.746, 7.31], [7.386, 5.311, 7.31], [4.085, 11.029, 7.31], [6.602, 0.0, 6.842], [3.301, 5.718, 6.842], [6.602, 11.436, 6.842], [9.188, 14.87, 6.089], [2.586, 3.434, 6.089], [5.887, 9.152, 6.089], [4.981, 13.197, 6.089], [4.981, 1.762, 6.089], [1.68, 7.479, 6.089], [2.335, 11.959, 6.088], [2.335, 0.524, 6.088], [5.636, 6.241, 6.088], [6.601, 15.247, 5.5], [6.601, 3.812, 5.5], [3.3, 9.529, 5.5], [11.714, 19.214, 17.48], [9.726, 16.614, 17.105], [12.696, 16.717, 17.541], [12.881, 21.892, 17.1], [9.898, 21.321, 17.61], [14.48, 18.987, 16.902], [13.396, 26.48, 17.647], [11.402, 24.515, 16.972], [15.252, 23.771, 17.096], [15.472, 29.606, 17.138], [11.668, 28.744, 17.239], [16.089, 26.68, 16.924], [13.174, 30.827, 16.38], [17.449, 31.577, 17.67], [13.36, 18.506, 19.574], [10.804, 17.218, 19.551], [8.206, 16.131, 19.567], [14.512, 22.045, 19.454], [11.9, 20.96, 19.587], [9.316, 19.522, 19.488], [15.529, 25.732, 19.469], [13.031, 24.401, 19.406], [10.443, 23.382, 19.454], [16.854, 29.465, 19.558], [14.255, 28.303, 19.474], [11.467, 26.936, 19.479], [15.34, 31.86, 19.45], [12.836, 30.676, 19.388], [11.295, 19.053, 21.589], [8.701, 17.828, 21.589], [12.709, 16.602, 21.589], [12.474, 22.728, 21.589], [9.88, 21.503, 21.589], [13.888, 20.278, 21.589], [13.652, 26.404, 21.589], [11.059, 25.179, 21.589], [15.067, 23.954, 21.589], [14.832, 30.08, 21.589], [12.238, 28.854, 21.589], [16.246, 27.629, 21.589], [13.417, 32.53, 21.589], [17.425, 31.305, 21.589], [13.299, 18.44, 23.627], [10.705, 17.215, 23.627], [8.111, 15.99, 23.627], [14.478, 22.116, 23.627], [11.884, 20.891, 23.627], [9.29, 19.666, 23.627], [15.657, 25.792, 23.627], [13.063, 24.566, 23.627], [10.469, 23.341, 23.627], [16.836, 29.467, 23.627], [14.242, 28.242, 23.627], [11.648, 27.017, 23.627], [15.421, 31.918, 23.627], [12.827, 30.692, 23.627]]}, "work_of_adhesion_is_capped": "The calculated work to part is larger than the metal's own work of cohesion, so the work of adhesion is the latter. The work to part is the interface's, and a margin of under about 0.1 J/m² doesn't settle which would break first.", "notes_on_the_results": {"warnings": ["The first layer's atoms have moved sideways against one another by 0.7 Å in rms, so that layer has turned or rearranged under the rest of the film, and the results are for that structure. In PET-MAD this placing takes 2.24 J/m² to part, against a median of 2.23 for all 16."]}, "run_times": ["search of a film's placings with PET-MAD (152 atoms): 125 s on 16 vCPUs (Intel Xeon).", "r²SCAN+rVV10 relaxation of a slab, 6 runs (56 to 152 atoms): 70 to 1,237 s each on 16 vCPUs (AMD EPYC, Intel Xeon)."]}